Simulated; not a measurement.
{"formula": "BaLaRhO4", "space_group": "I4mm", "property": "relaxed structure and formation energy", "method": {"name": "r²SCAN", "program": "dft", "known_error": "On oxides and halides in our tests, it missed measured formation enthalpies by 0.07 eV per atom and volumes by 1% on average. Its competing phases and elements may have used any of our builds. Put on one zero, their energies agreed within 0.13 meV per atom in nine of ten, but about one magnetic run in fifty ended in another state."}, "notes": ["A learned potential took the relaxation's first steps, and DFT finished it. No distortion of lower symmetry was looked for, except any that an order of spins or orbitals brings, so the crystal may be unstable against one.", "The hull is built from a list of measured and predicted phases of these elements, in the same method. Most of those were relaxed by a learned potential and then loosely by DFT, which in a few left the potential's cell as it was.", "In our tests the cohesive energies of 22 transition metals missed by 0.4 eV per atom on average, and a compound carries its elements' errors in proportion.", "A label such as O1 counts that element's sites, in the structure's order.", "The formation energy is relative to bcc Ba, double hcp La, fcc Rh and O₂ molecules.", "Our list of phases has no other structure of this formula, so none was compared."], "caution": "Some of these results are doubtful; see the notes after them.", "values": {"formation_energy_eV_per_atom": -2.518, "energy_above_hull_meV_per_atom": 26, "cohesive_energy_eV_per_atom": 5.77, "band_gap_eV": 0.0, "states_at_fermi_level_per_eV_per_atom": 0.03, "unenhanced_sommerfeld_coefficient_mJ_per_K2_per_mol_of_atoms": 0.07, "density_g_per_cm3": 7.22, "volume_Å3_per_atom": 14.57, "magnetic_order": "none", "dimensions_of_bonding": 3, "is_polar": true, "nearest_neighbours_Å": {"Rh–O": 2.02, "La–O": 2.38, "Ba–O": 2.54}, "neighbours": {"Ba": "9 O (1 at 2.54, 4 at 2.85 and 4 at 2.86 Å)", "La": "9 O (1 at 2.38, 4 at 2.53 and 4 at 2.84 Å)", "Rh": "6 O (4 at 2.02, 1 at 2.07 and 1 at 2.15 Å) [RhO₆ octahedron, angles 82 to 98°]", "O1": "1 Rh at 2.15 Å, 1 La at 2.38 Å and 4 Ba at 2.86 Å", "O2": "1 Rh at 2.07 Å, 1 Ba at 2.54 Å and 4 La at 2.84 Å", "O3": "2 Rh at 2.02 Å (164° apart), 2 La at 2.53 Å and 2 Ba at 2.85 Å"}, "shortest_distances_of_other_pairs_Å": {"Ba–Rh": 3.33, "La–Rh": 3.37, "Ba–La": 3.58}, "lowest_mixture_of_other_formulas": [{"formula": "Ba3LaRhO6", "space_group": "R-3c", "share_of_atoms": 0.524, "formation_energy_eV_per_atom": -2.684, "structure_is_by_analogy": true}, {"formula": "LaRhO3", "space_group": "Pnma", "share_of_atoms": 0.476, "formation_energy_eV_per_atom": -2.389, "structure_is_from": "the Materials Project"}], "energy_above_that_mixture_meV_per_atom": 26}, "structure": {"cell": {"a": 4.007, "c": 12.703}, "sites": [["Ba", "2a", 0, 0, 0], ["La", "2a", 0, 0, 0.2814], ["Rh", "2a", 0, 0, 0.6379], ["O", "2a", 0, 0, 0.4686], ["O", "2a", 0, 0, 0.8004], ["O", "4b", 0, 0.5, 0.16]], "relaxed_in": "r²SCAN", "before_relaxation": {"source": "a calculated one from the Alexandria database", "space_group": "I4mm", "cell": {"a": 4.052, "c": 12.801}, "sites": [["Ba", "2a", 0, 0, 0], ["La", "2a", 0, 0, 0.2819], ["Rh", "2a", 0, 0, 0.6382], ["O", "2a", 0, 0, 0.4673], ["O", "2a", 0, 0, 0.8016], ["O", "4b", 0, 0.5, 0.163]]}}, "notes_on_the_results": {"notes": ["The states at the Fermi level are averaged over about 0.1 eV. Its bands overlap so little that this average may be what gives it most of them, so they and the Sommerfeld coefficient are only rough.", "Through its 9 O, Ba shares faces with 4 Ba, 1 La and 4 Rh, edges with 4 La, and corners with 4 Ba, 4 La and 1 Rh. Through its 9 O, La shares faces with 1 Ba, 4 La and 4 Rh, edges with 4 Ba, and corners with 4 Ba, 4 La and 1 Rh. Through its 6 O, Rh shares faces with 4 Ba and 4 La, and corners with 1 Ba, 1 La and 4 Rh (Rh–O–Rh 164°).", "No lower state came from starting with parallel or opposed spins.", "Any gap is under 0.05 eV, as the valence and conduction bands touch or nearly do.", "Its bands, in r²SCAN, touch or overlap only slightly, and that functional can close a real gap."]}, "run_times": {"relaxation_and_ground_state": ["The learned potential PET-MAD, first guess at the structure, which DFT may not use (7 atoms): 10 s on 4 vCPUs (AMD EPYC).", "r²SCAN single point, 9 runs: from 6 s (7 atoms, 200 k-points, light settings) to 17 s (14 atoms, 128 k-points, spin-polarised, light settings) on 4 vCPUs (AMD EPYC), summing to 92 s.", "r²SCAN single point (14 atoms, 144 k-points, spin-polarised, light settings): 10 s on 16 vCPUs (AMD EPYC).", "r²SCAN relaxation (7 atoms, 400 k-points, 6 steps): 14 s on 4 vCPUs (AMD EPYC).", "r²SCAN single point with band energies, 2 runs (7 atoms, 400 k-points): 7 s (bands at 7 k-points) and 40 s (bands at 188 k-points) on 4 vCPUs (AMD EPYC).", "r²SCAN single point with band energies (7 atoms, 400 k-points, bands at 626 k-points): 20 s on 16 vCPUs (AMD EPYC).", "Together these used 19 vCPU-minutes."]}}